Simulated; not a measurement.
{"property": "energy of a planar fault in a random alloy", "host": "Ru", "host_structure": "hcp", "alloy": "Ru(1−x)Mo(x) at x = 0.333", "fault": "I2 stacking fault on (0 0 0 1)", "series": ["The I2 stacking fault on (0 0 0 1) in hcp Ru(1−x)Mo(x)"], "definition": "The energy is the excess over the same cell before it slips, for each unit of area. It's the mean over six planes, each slipped in turn, with no atoms changing places, and so with no segregation. The alloy is taken as random, in the host's structure, and needn't be stable so.", "method": "r²SCAN, with plane waves and PAW, in a leaning periodic cell of 72 atoms with no vacuum, and one fault in its 13 Å. The cell is a special quasirandom one of our own making, with as many guests in each plane, annealed so that their pairs, and the changes in those on slipping, are near a random alloy's. Its volume and c/a and atoms were relaxed. After each slip the atoms and the cell's height relaxed again. The plane waves faded out smoothly about a cutoff of 450 eV, with Gaussian smearing of 0.2 eV, and energies are taken to zero width. It was relaxed on 3×3×2 k-points, and its energy is on 6×6×4. The DFT code's search for lower electronic states ran on each final structure, on the coarser mesh, and included magnetic ones. PBEsol and RPBE repeated every slip as single points on r²SCAN's structures, at 360 and 360 eV. The structures were scaled by 0.996 for PBEsol and 1.011 for RPBE, which brings the pure host to that functional's own volume. There is no spin–orbit coupling, and no vibration or temperature. r²SCAN took 3 such cells, from different seeds, and the energy is their mean. The other methods took the first alone, and add r²SCAN's change from that to the mean. The details below are the first's.", "known_errors": "The changes from the pure host missed their check against six measured alloys, of Cu, Ag, Ni and Ge. All fell, as measured, but five fell too far, and the median error was 91% (19 mJ/m²). In Cu that can take the energy below zero, where the measured ones stay positive. The one semiconductor was GeSi, whose measured change is within its own error. Real alloys needn't be random. Denser k-meshes moved three metallic alloys' energies by about 2 mJ/m² or less, which is up to a third of a small one. Six pure metals in this short cell were within 3 mJ/m² of their own records, which is 16% for Ag. Dilute cells from different seeds can be alike, and then understate the error. ", "fault_energy_mJ_per_m2": {"r2SCAN": 332, "PBEsol": 347, "RPBE": 309}, "agreement": "The methods agree on the sign. They span 38, or 12% of their mean size.", "by_cell_r2SCAN_mJ_per_m2": [340, 322, 335], "by_slip_mJ_per_m2": {"r2SCAN": [347, 371, 394, 330, 322, 278], "PBEsol": [357, 380, 400, 349, 345, 300], "RPBE": [321, 341, 361, 310, 304, 264]}, "standard_deviation_of_single_slips_r2SCAN_mJ_per_m2": 40.4, "at_the_fault_r2SCAN": {"on_the_coarser_mesh_mJ_per_m2": 330, "expansion_along_the_normal_ang": 0.04, "bonds_across_a_plane": {"Mo–Mo": {"count": 4.0, "mean_ang": 2.775}, "Mo–Ru": {"count": 16.0, "mean_ang": 2.72}, "Ru–Ru": {"count": 16.0, "mean_ang": 2.749}}}, "before_the_slip_r2SCAN": {"a_ang": 2.74, "c_ang": 4.372, "a_over_the_host's": 1.0133, "bonds_in_the_cell": {"Mo–Mo": {"count": 47.0, "mean_ang": 2.775}, "Mo–Ru": {"count": 194.0, "mean_ang": 2.717}, "Ru–Ru": {"count": 191.0, "mean_ang": 2.709}}, "mean_bader_charges_e": {"Ru": -0.29, "Mo": 0.58}, "cell_ang": [[8.22, -4.746, 0.0], [0.0, 9.492, 0.0], [0.0, 0.0, 13.116]], "atoms_ang": ["Ru 1.360 0.803 1.093", "Ru 2.762 3.168 1.084", "Mo 4.096 0.791 1.065", "Ru 5.486 3.182 1.093", "Mo 6.852 0.816 1.117", "Ru -0.004 7.950 1.065", "Mo 1.309 5.428 1.131", "Mo 2.693 -1.605 1.160", "Ru 4.075 5.521 1.093", "Ru 5.468 -1.612 1.078", "Ru 6.862 -3.952 1.084", "Ru 0.013 3.126 1.104", "Ru 2.731 1.578 3.264", "Ru 4.092 3.937 3.252", "Ru 5.459 1.584 3.336", "Mo 6.792 3.940 3.198", "Mo 0.040 6.378 3.357", "Ru 1.369 -0.761 3.266", "Ru 2.755 6.320 3.272", "Ru 4.122 -0.765 3.299", "Mo 5.428 -3.173 3.181", "Mo 6.877 -0.820 3.261", "Ru 0.022 1.555 3.291", "Ru 1.385 3.943 3.315", "Ru 1.389 0.804 5.452", "Ru 2.753 3.148 5.461", "Ru 4.093 0.799 5.429", "Ru 5.503 3.166 5.470", "Ru 6.816 0.772 5.466", "Mo -0.011 7.916 5.511", "Ru 1.385 5.503 5.442", "Mo 2.771 -1.614 5.365", "Mo 4.123 5.457 5.542", "Ru 5.479 -1.602 5.519", "Mo 6.916 -3.887 5.521", "Ru 0.012 3.193 5.448", "Ru 2.739 1.580 7.609", "Ru 4.085 3.952 7.648", "Mo 5.446 1.596 7.579", "Ru 6.832 3.951 7.682", "Mo 0.024 6.347 7.645", "Mo 1.413 -0.705 7.741", "Ru 2.744 6.327 7.694", "Ru 4.121 -0.819 7.616", "Ru 5.471 -3.165 7.668", "Ru 6.843 -0.792 7.615", "Ru -0.014 1.570 7.669", "Mo 1.371 3.899 7.592", "Ru 1.362 0.828 9.865", "Mo 2.750 3.181 9.899", "Mo 4.094 0.783 9.890", "Ru 5.498 3.192 9.870", "Mo 6.880 0.815 9.841", "Ru -0.013 7.947 9.837", "Ru 1.394 5.490 9.817", "Ru 2.705 -1.602 9.836", "Ru 4.110 5.535 9.802", "Mo 5.457 -1.583 9.765", "Ru 6.859 -3.942 9.824", "Ru -0.011 3.155 9.843", "Ru 2.722 1.587 12.066", "Ru 4.103 3.933 12.017", "Ru 5.489 1.591 11.980", "Ru 6.815 3.949 12.040", "Mo 0.060 6.421 11.990", "Ru 1.382 -0.744 11.988", "Mo 2.771 6.336 11.928", "Ru 4.098 -0.771 12.011", "Mo 5.481 -3.196 12.078", "Mo 6.871 -0.780 12.113", "Ru 0.007 1.573 11.999", "Ru 1.381 3.954 12.036"]}, "run_times": ["r²SCAN relaxation of the perfect crystal, in the DFT code (2 atoms): 19 s on 8 vCPUs (AMD EPYC).", "r²SCAN relaxation and single point of the perfect alloy, in the DFT code, 3 runs (72 atoms): 792 to 866 s each on 16 vCPUs (AMD EPYC).", "r²SCAN relaxation and single point of the alloy, slipped on one plane, in the DFT code, 18 runs (72 atoms): 543 to 893 s each on 16 vCPUs (AMD EPYC).", "PBEsol search for the perfect crystal's volume, in the DFT code (2 atoms): 7 s on 8 vCPUs (AMD EPYC).", "PBEsol single points on r²SCAN's structures, in the DFT code, 7 runs (72 atoms): 189 to 247 s each on 16 vCPUs (AMD EPYC).", "RPBE search for the perfect crystal's volume, in the DFT code (2 atoms): 9 s on 8 vCPUs (AMD EPYC).", "RPBE single points on r²SCAN's structures, in the DFT code, 7 runs (72 atoms): 193 to 255 s each on 16 vCPUs (AMD EPYC)."]}